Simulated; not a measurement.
{"series": "Dopants on 3.12% of the W sites of 2H-WSe₂ (5.0×10²⁰ cm⁻³)", "what_changes": "the dopant", "about": "These values are gathered from the members' own records, and the series may have further members that aren't given here. A pair of members is compared in the methods that have both. The methods disagree on it if two put it in opposite orders, each by more than any stated margin, and it's otherwise too close to tell if one is within that margin. Signs are counted likewise. A percentage is null where the mean size is within the margin. Agreement between methods doesn't show that they're right.", "quantities": [{"quantity": "free electrons for each dopant, with holes negative", "methods_and_checks": ["Plane-wave PAW calculations in VASP 6.6.1 (our patched build) of ordered supercells with the undoped lattice, on r²SCAN's structures (with rVV10 in a layered host), with no spin–orbit coupling. Our own script unfolds their bands onto the host's."], "members": [{"member": "V", "r²SCAN": -1.0, "TASK": -1.0, "LAK": -1.0}, {"member": "Nb", "r²SCAN": -1.0, "TASK": -1.0, "LAK": -1.0}, {"member": "Ta", "r²SCAN": -1.0, "TASK": -1.0, "LAK": -1.0}, {"member": "Re", "note": "It lowers its site's symmetry to the point group mm2. Another site or form lies close, and the other methods might prefer it. In r²SCAN, TASK and LAK it has a moment. In r²SCAN a band edge isn't well defined. In TASK and LAK other states lie between the host's edges, so the cell's own gap is narrower.", "r²SCAN": 0.0, "TASK": 0.0, "LAK": 0.0}], "agreement": {"margin": 0.15, "all methods": {"on_each_member's_sign": {"agree": 3, "disagree": 0, "too_close_to_tell": 1}, "on_each_pair's_order": {"agree": 3, "disagree": 0, "too_close_to_tell": 3}}, "TASK against r²SCAN": {"on_each_member's_sign": {"agree": 3, "disagree": 0, "too_close_to_tell": 1}, "on_each_pair's_order": {"agree": 3, "disagree": 0, "too_close_to_tell": 3}, "mean_difference": 0.0, "mean_absolute_difference_as_percent_of_the_mean_size": 0.0, "mean_absolute_difference_in_changes_between_members_as_percent_of_their_mean_size": 0.0}, "LAK against r²SCAN": {"on_each_member's_sign": {"agree": 3, "disagree": 0, "too_close_to_tell": 1}, "on_each_pair's_order": {"agree": 3, "disagree": 0, "too_close_to_tell": 3}, "mean_difference": 0.0, "mean_absolute_difference_as_percent_of_the_mean_size": 0.0, "mean_absolute_difference_in_changes_between_members_as_percent_of_their_mean_size": 0.0}}}, {"quantity": "the change in the gap between the host's band edges, at the undoped lattice, in eV", "methods_and_checks": ["Plane-wave PAW calculations in VASP 6.6.1 (our patched build) of ordered supercells with the undoped lattice, on r²SCAN's structures (with rVV10 in a layered host), with no spin–orbit coupling. Our own script unfolds their bands onto the host's. None of these functionals has the carriers' dynamical screening, which narrows a real doped crystal's gap, and only the hybrid has part of their exchange. The gap's narrowing by carriers missed our check: for Si in β-Ga₂O₃ and Zn in GaAs, HSE06 gave only about 12% of that inferred from measurements, and the meta-GGAs about 5%. For 11 isovalent dopants in tetrahedral hosts and In₂O₃, HSE06's change of gap, with the lattice free, always had the measured sign, and a median error of 0.02 eV, or 18% (15 to 34% in the meta-GGAs). It missed our check on the differences between one host's dopants. The array's shape matters. For 147 dopants in two shapes of cell, scaled to one concentration, r²SCAN's change of gap differed by a median of 0.012 eV (28% of it), and for one in ten by over 0.04 eV, or more than its own size. The edges are the host's own, at Γ and at 0.54 of the way from Γ to K, and each is the mean of any states that the dopant splits, at one k-point of the cell. Its own states, a split-off one or another valley may lie further into the gap."], "members": [{"member": "V", "r²SCAN": -0.04, "TASK": -0.054, "LAK": -0.047}, {"member": "Nb", "r²SCAN": -0.029, "TASK": -0.038, "LAK": -0.034}, {"member": "Ta", "r²SCAN": -0.029, "TASK": -0.04, "LAK": -0.035}, {"member": "Re", "note": "It lowers its site's symmetry to the point group mm2. Another site or form lies close, and the other methods might prefer it. In r²SCAN, TASK and LAK it has a moment. In r²SCAN a band edge isn't well defined. In TASK and LAK other states lie between the host's edges, so the cell's own gap is narrower.", "TASK": 0.0, "LAK": 0.027}], "agreement": {"margin": 0.01, "all methods": {"on_each_member's_sign": {"agree": 3, "disagree": 0, "too_close_to_tell": 1}, "on_each_pair's_order": {"agree": 5, "disagree": 0, "too_close_to_tell": 1}}, "LAK against TASK": {"on_each_member's_sign": {"agree": 3, "disagree": 0, "too_close_to_tell": 1}, "on_each_pair's_order": {"agree": 5, "disagree": 0, "too_close_to_tell": 1}, "mean_difference": 0.0107, "mean_absolute_difference_as_percent_of_the_mean_size": 32.6, "mean_absolute_difference_in_changes_between_members_as_percent_of_their_mean_size": 43.3}, "r²SCAN against TASK": {"on_each_member's_sign": {"agree": 3, "disagree": 0}, "on_each_pair's_order": {"agree": 2, "disagree": 0, "too_close_to_tell": 1}, "mean_difference": 0.0113, "mean_absolute_difference_as_percent_of_the_mean_size": 25.8, "mean_absolute_difference_in_changes_between_members_as_percent_of_their_mean_size": 31.3}}}, {"quantity": "the change in the gap once the lattice is free, in eV", "methods_and_checks": ["Plane-wave PAW calculations in VASP 6.6.1 (our patched build) of ordered supercells with the undoped lattice, on r²SCAN's structures (with rVV10 in a layered host), with no spin–orbit coupling. Our own script unfolds their bands onto the host's. None of these functionals has the carriers' dynamical screening, which narrows a real doped crystal's gap, and only the hybrid has part of their exchange. The gap's narrowing by carriers missed our check: for Si in β-Ga₂O₃ and Zn in GaAs, HSE06 gave only about 12% of that inferred from measurements, and the meta-GGAs about 5%. For 11 isovalent dopants in tetrahedral hosts and In₂O₃, HSE06's change of gap, with the lattice free, always had the measured sign, and a median error of 0.02 eV, or 18% (15 to 34% in the meta-GGAs). It missed our check on the differences between one host's dopants. The array's shape matters. For 147 dopants in two shapes of cell, scaled to one concentration, r²SCAN's change of gap differed by a median of 0.012 eV (28% of it), and for one in ten by over 0.04 eV, or more than its own size. The edges are the host's own, at Γ and at 0.54 of the way from Γ to K, and each is the mean of any states that the dopant splits, at one k-point of the cell. Its own states, a split-off one or another valley may lie further into the gap. To that is added the undoped host's change of gap, in r²SCAN+rVV10, under the strain that would free the doped cell."], "members": [{"member": "V", "r²SCAN": -0.067, "TASK": -0.081, "LAK": -0.074}, {"member": "Nb", "r²SCAN": -0.055, "TASK": -0.065, "LAK": -0.06}, {"member": "Ta", "r²SCAN": -0.056, "TASK": -0.066, "LAK": -0.061}, {"member": "Re", "note": "It lowers its site's symmetry to the point group mm2. Another site or form lies close, and the other methods might prefer it. In r²SCAN, TASK and LAK it has a moment. In r²SCAN a band edge isn't well defined. In TASK and LAK other states lie between the host's edges, so the cell's own gap is narrower.", "TASK": -0.002, "LAK": 0.025}], "agreement": {"margin": 0.01, "all methods": {"on_each_member's_sign": {"agree": 3, "disagree": 0, "too_close_to_tell": 1}, "on_each_pair's_order": {"agree": 5, "disagree": 0, "too_close_to_tell": 1}}, "LAK against TASK": {"on_each_member's_sign": {"agree": 3, "disagree": 0, "too_close_to_tell": 1}, "on_each_pair's_order": {"agree": 5, "disagree": 0, "too_close_to_tell": 1}, "mean_difference": 0.011, "mean_absolute_difference_as_percent_of_the_mean_size": 20.6, "mean_absolute_difference_in_changes_between_members_as_percent_of_their_mean_size": 28.6}, "r²SCAN against TASK": {"on_each_member's_sign": {"agree": 3, "disagree": 0}, "on_each_pair's_order": {"agree": 2, "disagree": 0, "too_close_to_tell": 1}, "mean_difference": 0.0113, "mean_absolute_difference_as_percent_of_the_mean_size": 16.0, "mean_absolute_difference_in_changes_between_members_as_percent_of_their_mean_size": 25.0}}}, {"quantity": "the Fermi level's depth into the valence band, in eV", "methods_and_checks": ["Plane-wave PAW calculations in VASP 6.6.1 (our patched build) of ordered supercells with the undoped lattice, on r²SCAN's structures (with rVV10 in a layered host), with no spin–orbit coupling. Our own script unfolds their bands onto the host's. The rise of the absorption edge, or of the Fermi level over the valence edge, missed our check: for 10 donors in oxides and GaN, HSE06's was always above the measured one, by a median of 0.24 eV, or 82%, and the meta-GGAs' by 0.23 to 0.29 eV. It had the right order in 39 of the 41 pairs of one lab's samples that differ by over 0.05 eV. Between two shapes of cell, for 120 donors and acceptors in r²SCAN, the dopant's effect on the Fermi level differed by a median of 0.006 eV (2% of its depth), and for one in ten by over 0.04 eV (9%). Its effect on the mass differed by under 4% of the mass for nine in ten. "], "members": [{"member": "V", "r²SCAN": 0.217, "TASK": 0.22, "LAK": 0.226}, {"member": "Nb", "r²SCAN": 0.227, "TASK": 0.234, "LAK": 0.235}, {"member": "Ta", "r²SCAN": 0.223, "TASK": 0.23, "LAK": 0.232}], "agreement": {"margin": 0.03, "all methods": {"on_each_member's_sign": {"agree": 3, "disagree": 0}, "on_each_pair's_order": {"agree": 0, "disagree": 0, "too_close_to_tell": 3}}, "TASK against r²SCAN": {"on_each_member's_sign": {"agree": 3, "disagree": 0}, "on_each_pair's_order": {"agree": 0, "disagree": 0, "too_close_to_tell": 3}, "mean_difference": 0.00567, "mean_absolute_difference_as_percent_of_the_mean_size": 2.5, "mean_absolute_difference_in_changes_between_members_as_percent_of_their_mean_size": null}, "LAK against r²SCAN": {"on_each_member's_sign": {"agree": 3, "disagree": 0}, "on_each_pair's_order": {"agree": 0, "disagree": 0, "too_close_to_tell": 3}, "mean_difference": 0.00867, "mean_absolute_difference_as_percent_of_the_mean_size": 3.9, "mean_absolute_difference_in_changes_between_members_as_percent_of_their_mean_size": null}}}, {"quantity": "the holes' optical mass, in free electron masses", "methods_and_checks": ["Plane-wave PAW calculations in VASP 6.6.1 (our patched build) of ordered supercells with the undoped lattice, on r²SCAN's structures (with rVV10 in a layered host), with no spin–orbit coupling. Our own script unfolds their bands onto the host's. The masses missed our check against measured plasma energies: for 10 pairs of host and dopant, HSE06's median error was 32%, and the meta-GGAs' 19 to 34%. In HSE06, Mo in In₂O₃ got no mass, and counts as a miss. P in Ge was within 1%, Sn in In₂O₃ about 10% too light, C in GaAs 45% too heavy, and Nb in SrTiO₃ 65% too light. Two labs' masses for Al in ZnO themselves differ by a factor of 1.8. Between two shapes of cell, for 120 donors and acceptors in r²SCAN, the dopant's effect on the Fermi level differed by a median of 0.006 eV (2% of its depth), and for one in ten by over 0.04 eV (9%). Its effect on the mass differed by under 4% of the mass for nine in ten."], "members": [{"member": "V", "r²SCAN": 0.905, "TASK": 0.854, "LAK": 0.859}, {"member": "Nb", "r²SCAN": 0.88, "TASK": 0.827, "LAK": 0.835}, {"member": "Ta", "r²SCAN": 0.883, "TASK": 0.83, "LAK": 0.838}], "agreement": {"margin": 0.07, "all methods": {"on_each_member's_sign": {"agree": 3, "disagree": 0}, "on_each_pair's_order": {"agree": 0, "disagree": 0, "too_close_to_tell": 3}}, "TASK against r²SCAN": {"on_each_member's_sign": {"agree": 3, "disagree": 0}, "on_each_pair's_order": {"agree": 0, "disagree": 0, "too_close_to_tell": 3}, "mean_difference": -0.0523, "mean_absolute_difference_as_percent_of_the_mean_size": 5.9, "mean_absolute_difference_in_changes_between_members_as_percent_of_their_mean_size": null}, "LAK against r²SCAN": {"on_each_member's_sign": {"agree": 3, "disagree": 0}, "on_each_pair's_order": {"agree": 0, "disagree": 0, "too_close_to_tell": 3}, "mean_difference": -0.0453, "mean_absolute_difference_as_percent_of_the_mean_size": 5.1, "mean_absolute_difference_in_changes_between_members_as_percent_of_their_mean_size": null}}}, {"quantity": "the holes' optical mass over that of the undoped host's rigid bands with as many, less one, in %", "methods_and_checks": ["Plane-wave PAW calculations in VASP 6.6.1 (our patched build) of ordered supercells with the undoped lattice, on r²SCAN's structures (with rVV10 in a layered host), with no spin–orbit coupling. Our own script unfolds their bands onto the host's. Between two shapes of cell, for 120 donors and acceptors in r²SCAN, the dopant's effect on the Fermi level differed by a median of 0.006 eV (2% of its depth), and for one in ten by over 0.04 eV (9%). Its effect on the mass differed by under 4% of the mass for nine in ten."], "members": [{"member": "V", "r²SCAN": 6.0, "TASK": 6.0, "LAK": 6.0}, {"member": "Nb", "r²SCAN": 3.0, "TASK": 2.0, "LAK": 3.0}, {"member": "Ta", "r²SCAN": 4.0, "TASK": 3.0, "LAK": 4.0}], "agreement": {"margin": 8.0, "all methods": {"on_each_member's_sign": {"agree": 0, "disagree": 0, "too_close_to_tell": 3}, "on_each_pair's_order": {"agree": 0, "disagree": 0, "too_close_to_tell": 3}}, "TASK against r²SCAN": {"on_each_member's_sign": {"agree": 0, "disagree": 0, "too_close_to_tell": 3}, "on_each_pair's_order": {"agree": 0, "disagree": 0, "too_close_to_tell": 3}, "mean_difference": -0.667, "mean_absolute_difference_as_percent_of_the_mean_size": null, "mean_absolute_difference_in_changes_between_members_as_percent_of_their_mean_size": null}, "LAK against r²SCAN": {"on_each_member's_sign": {"agree": 0, "disagree": 0, "too_close_to_tell": 3}, "on_each_pair's_order": {"agree": 0, "disagree": 0, "too_close_to_tell": 3}, "mean_difference": 0.0, "mean_absolute_difference_as_percent_of_the_mean_size": null, "mean_absolute_difference_in_changes_between_members_as_percent_of_their_mean_size": null}}}, {"quantity": "the lattice's mean linear strain over the dopants' density, in Å³", "methods_and_checks": [{"for": ["V", "Nb", "Ta"], "about": "r²SCAN+rVV10 in VASP 6.6.1 (our patched build): the stress of an ordered supercell, relaxed at the undoped lattice, over the host's stiffness. Against measured lattices, for 17 dopants in Si, Ge, diamond, GaAs, GaSb and two oxides, the median error in the strain over the dopants' density was 0.25 Å³, or 9%, with every sign right, which passed our check. In those oxides, Nb's in SrTiO₃ was 1% too large, and Sn's in In₂O₃ 37% too small. It has no layered host. "}, {"for": ["Re"], "about": "r²SCAN+rVV10 in VASP 6.6.1 (our patched build): the stress of an ordered supercell, relaxed at the undoped lattice, over the host's stiffness. Against measured lattices, for 17 dopants in Si, Ge, diamond, GaAs, GaSb and two oxides, the median error in the strain over the dopants' density was 0.25 Å³, or 9%, with every sign right, which passed our check. In those oxides, Nb's in SrTiO₃ was 1% too large, and Sn's in In₂O₃ 37% too small. It has no layered host."}], "members": [{"member": "V", "r²SCAN+rVV10": -2.21}, {"member": "Nb", "r²SCAN+rVV10": -0.33}, {"member": "Ta", "r²SCAN+rVV10": -0.4}, {"member": "Re", "note": "It lowers its site's symmetry to the point group mm2. Another site or form lies close, and the other methods might prefer it. In r²SCAN, TASK and LAK it has a moment. In r²SCAN a band edge isn't well defined. In TASK and LAK other states lie between the host's edges, so the cell's own gap is narrower.", "r²SCAN+rVV10": -0.08}]}, {"quantity": "the strain across c over the dopants' density, in Å³", "methods_and_checks": [{"for": ["V", "Nb", "Ta"], "about": "r²SCAN+rVV10 in VASP 6.6.1 (our patched build): the stress of an ordered supercell, relaxed at the undoped lattice, over the host's stiffness. Against measured lattices, for 17 dopants in Si, Ge, diamond, GaAs, GaSb and two oxides, the median error in the strain over the dopants' density was 0.25 Å³, or 9%, with every sign right, which passed our check. In those oxides, Nb's in SrTiO₃ was 1% too large, and Sn's in In₂O₃ 37% too small. It has no layered host. "}, {"for": ["Re"], "about": "r²SCAN+rVV10 in VASP 6.6.1 (our patched build): the stress of an ordered supercell, relaxed at the undoped lattice, over the host's stiffness. Against measured lattices, for 17 dopants in Si, Ge, diamond, GaAs, GaSb and two oxides, the median error in the strain over the dopants' density was 0.25 Å³, or 9%, with every sign right, which passed our check. In those oxides, Nb's in SrTiO₃ was 1% too large, and Sn's in In₂O₃ 37% too small. It has no layered host."}], "members": [{"member": "V", "r²SCAN+rVV10": 2.1}, {"member": "Nb", "r²SCAN+rVV10": 4.59}, {"member": "Ta", "r²SCAN+rVV10": 4.42}, {"member": "Re", "note": "It lowers its site's symmetry to the point group mm2. Another site or form lies close, and the other methods might prefer it. In r²SCAN, TASK and LAK it has a moment. In r²SCAN a band edge isn't well defined. In TASK and LAK other states lie between the host's edges, so the cell's own gap is narrower.", "r²SCAN+rVV10": 0.19}]}, {"quantity": "the strain along c over the dopants' density, in Å³", "methods_and_checks": [{"for": ["V", "Nb", "Ta"], "about": "r²SCAN+rVV10 in VASP 6.6.1 (our patched build): the stress of an ordered supercell, relaxed at the undoped lattice, over the host's stiffness. Against measured lattices, for 17 dopants in Si, Ge, diamond, GaAs, GaSb and two oxides, the median error in the strain over the dopants' density was 0.25 Å³, or 9%, with every sign right, which passed our check. In those oxides, Nb's in SrTiO₃ was 1% too large, and Sn's in In₂O₃ 37% too small. It has no layered host. "}, {"for": ["Re"], "about": "r²SCAN+rVV10 in VASP 6.6.1 (our patched build): the stress of an ordered supercell, relaxed at the undoped lattice, over the host's stiffness. Against measured lattices, for 17 dopants in Si, Ge, diamond, GaAs, GaSb and two oxides, the median error in the strain over the dopants' density was 0.25 Å³, or 9%, with every sign right, which passed our check. In those oxides, Nb's in SrTiO₃ was 1% too large, and Sn's in In₂O₃ 37% too small. It has no layered host."}], "members": [{"member": "V", "r²SCAN+rVV10": -10.84}, {"member": "Nb", "r²SCAN+rVV10": -10.18}, {"member": "Ta", "r²SCAN+rVV10": -10.04}, {"member": "Re", "note": "It lowers its site's symmetry to the point group mm2. Another site or form lies close, and the other methods might prefer it. In r²SCAN, TASK and LAK it has a moment. In r²SCAN a band edge isn't well defined. In TASK and LAK other states lie between the host's edges, so the cell's own gap is narrower.", "r²SCAN+rVV10": -0.61}]}, {"quantity": "the scattering potential for holes, in eV Å³", "methods_and_checks": ["Plane-wave PAW calculations in VASP 6.6.1 (our patched build) of ordered supercells with the undoped lattice, on r²SCAN's structures (with rVV10 in a layered host), with no spin–orbit coupling. Our own script unfolds their bands onto the host's. The array folds host states near the valence edge onto each other, and the dopant's self-consistent potential mixes them. The scattering potential is the root-mean-square matrix element between those that first become nearly level, about 0.27 eV from the edge and 0.95 Å⁻¹ apart, times the cell's volume. Where a second band is nearly level at the same wavevector, the mean includes the element with it too, which may be zero by symmetry. In the Born approximation the rate of scattering between them goes as its square. It isn't a mobility, and says nothing of scattering between other states. It's left out where the dopant mixes them strongly with further levels. It hasn't been checked against measurements."], "members": [{"member": "V", "r²SCAN": 47.0, "TASK": 53.0, "LAK": 48.0}, {"member": "Nb", "r²SCAN": 32.0, "TASK": 36.0, "LAK": 32.0}, {"member": "Ta", "r²SCAN": 44.0, "TASK": 49.0, "LAK": 45.0}], "agreement": {"margin": 10.0, "all methods": {"on_each_member's_sign": {"agree": 3, "disagree": 0}, "on_each_pair's_order": {"agree": 2, "disagree": 0, "too_close_to_tell": 1}}, "TASK against r²SCAN": {"on_each_member's_sign": {"agree": 3, "disagree": 0}, "on_each_pair's_order": {"agree": 2, "disagree": 0, "too_close_to_tell": 1}, "mean_difference": 5.0, "mean_absolute_difference_as_percent_of_the_mean_size": 12.2, "mean_absolute_difference_in_changes_between_members_as_percent_of_their_mean_size": null}, "LAK against r²SCAN": {"on_each_member's_sign": {"agree": 3, "disagree": 0}, "on_each_pair's_order": {"agree": 2, "disagree": 0, "too_close_to_tell": 1}, "mean_difference": 0.667, "mean_absolute_difference_as_percent_of_the_mean_size": 1.6, "mean_absolute_difference_in_changes_between_members_as_percent_of_their_mean_size": null}}}]}